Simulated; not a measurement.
{"formula": "Ag4Hg3Sn2Se9", "space_group": "P1", "property": "electric field gradients and quadrupole couplings", "method": {"name": "r²SCAN+rVV10", "program": "dft", "known_error": "These runs use's own PAW data, which differ from the ground state's."}, "notes": ["The gradients are for atoms at rest. Vzz is the tensor's principal value of largest size. A coupling is the size of eQVzz/h, for the isotope's tabulated quadrupole moment Q (Stone, IAEA, INDC(NDS)-0833, 2021). A site's number counts its element's sites in the structure's order.", "Spin–orbit coupling is left out, which can move the gradients at and beside Hg and Sn. In our tests it moved some heavy elements' by next to nothing, and Bi's in Bi₂Se₃ by over half.", "The remaining notes are on the crystal's structure and ground state.", "r²SCAN+rVV10 puts Cu's and Ag's filled d levels too high, so such a compound's gap is typically 0.6 to 1.1 eV too narrow, and can close."], "caution": "Some of these results are doubtful; see the notes after them.", "structure": {"cell": {"a": 7.378, "b": 7.234, "c": 10.409, "alpha": 93.43, "beta": 89.21, "gamma": 119.06}, "sites": [["Ag", "1a", 0, 0, 0], ["Ag", "1a", 0.0659, 0.6698, 0.2767], ["Ag", "1a", 0.0318, 0.348, 0.6717], ["Ag", "1a", 0.3008, 0.6136, -0.1065], ["Hg", "1a", 0.3139, 0.4265, 0.3386], ["Hg", "1a", 0.8131, 0.8084, 0.5416], ["Hg", "1a", 0.6887, 0.0466, 0.2542], ["Sn", "1a", 0.3714, 1.0151, 0.6146], ["Sn", "1a", 0.6569, 0.3387, -0.0367], ["Se", "1a", -0.0422, 0.3379, 0.4113], ["Se", "1a", 0.0542, 0.0065, 0.729], ["Se", "1a", 0.4078, 0.6944, 0.658], ["Se", "1a", 0.3436, 1.0438, 0.3731], ["Se", "1a", 0.3401, 0.3562, 0.0456], ["Se", "1a", 0.6812, 0.366, 0.7123], ["Se", "1a", 0.6359, -0.0166, 0.0061], ["Se", "1a", 0.6955, 0.6849, 0.3146], ["Se", "1a", 1.0104, 0.649, 0.0267]], "relaxed_in": "r²SCAN+rVV10", "starting_structure": "a calculated one from the Materials Project"}, "values": {"sites": {"Ag1": {"Vzz_1e21_V_per_m2": 10.3, "asymmetry": 0.17}, "Ag2": {"Vzz_1e21_V_per_m2": 9.01, "asymmetry": 0.22}, "Ag3": {"Vzz_1e21_V_per_m2": 4.64, "asymmetry": 0.55}, "Ag4": {"Vzz_1e21_V_per_m2": 8.03, "asymmetry": 0.79}, "Hg1": {"Vzz_1e21_V_per_m2": -47.1, "asymmetry": 0.47, "Vzz_axis": "at 14° to its shortest bond (to Se)", "isotope": "201Hg", "quadrupole_coupling_size_MHz": 440, "highest_NQR_line_MHz": 228}, "Hg2": {"Vzz_1e21_V_per_m2": -56.1, "asymmetry": 0.44, "Vzz_axis": "towards a neighbouring Se", "isotope": "201Hg", "quadrupole_coupling_size_MHz": 525, "highest_NQR_line_MHz": 271}, "Hg3": {"Vzz_1e21_V_per_m2": -23.7, "asymmetry": 0.37, "Vzz_axis": "at 21° to its shortest bond (to Se)", "isotope": "201Hg", "quadrupole_coupling_size_MHz": 221, "highest_NQR_line_MHz": 113}, "Sn1": {"Vzz_1e21_V_per_m2": 6.54, "asymmetry": 0.81}, "Sn2": {"Vzz_1e21_V_per_m2": 9.45, "asymmetry": 0.68}, "Se1": {"Vzz_1e21_V_per_m2": -21.1, "asymmetry": 0.79}, "Se2": {"Vzz_1e21_V_per_m2": -26.4, "asymmetry": 0.27}, "Se3": {"Vzz_1e21_V_per_m2": 28.8, "asymmetry": 0.8}, "Se4": {"Vzz_1e21_V_per_m2": 27.6, "asymmetry": 0.17}, "Se5": {"Vzz_1e21_V_per_m2": 30.9, "asymmetry": 0.13}, "Se6": {"Vzz_1e21_V_per_m2": -26.0, "asymmetry": 0.62}, "Se7": {"Vzz_1e21_V_per_m2": -22.2, "asymmetry": 0.7}, "Se8": {"Vzz_1e21_V_per_m2": -18.6, "asymmetry": 0.84}, "Se9": {"Vzz_1e21_V_per_m2": 29.0, "asymmetry": 0.13}}}, "ground_state": {"method": "r²SCAN+rVV10", "program": "dft", "energy_above_hull_meV_per_atom": 28, "magnetic_order": "none"}, "notes_on_the_results": {"notes": ["We haven't compared a gradient at Hg1, Hg2 and Hg3 with measurement, so the known error doesn't cover it.", "Where the asymmetry is near 1, Vzz's sign and axis say little.", "The remaining notes are on the crystal's structure and ground state.", "The crystal's relaxation moved far from the starting structure."]}, "run_times": {"this_property": ["r²SCAN+rVV10 single point with electric field gradients (18 atoms, 90 k-points): 1.7 min on 4 vCPUs (Intel Xeon)."]}}